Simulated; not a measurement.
{"series": "Selective deposition: each inhibitor on Si(100)-(2×1), with one Cl on each dimer atom", "what_changes": "the inhibitor", "about": "These values are gathered from the members' own records, and the series may have further members that aren't given here. A pair of members is compared in the methods that have both. The methods disagree on it if two put it in opposite orders, each by more than any stated margin, and it's otherwise too close to tell if one is within that margin. Signs are counted likewise. A percentage is null where the mean size is within the margin. Agreement between methods doesn't show that they're right.", "quantities": [{"quantity": "the whole molecule's adsorption energy, in eV", "methods_and_checks": ["Plane-wave PAW DFT on slabs in the DFT code. Learned potentials proposed the structures, r²SCAN+rVV10 converged them, and any other method is a single point on those. Energies have no zero-point terms. The fastest of the searched reactions is taken for each member, by transition-state theory at 250 °C and 10 Pa, so its sort can change along the series. No rate can exceed the gas's collisions with a site. A star marks what is bound to the surface, and an amorphous face is one small patch, whose sites may not be typical. A product can fall back until its by-product leaves, or until a further step uses it up, which is assumed to take a second. An H atom that splits off an arriving molecule on a metal is assumed not to return. This method's transition states missed our check against measurements: r²SCAN+rVV10 put 18 of 19, mostly of small molecules on silicon and metals, lower against the gas than experiments do, and was off by 0.38 eV on average (76% of their mean size, or 3.7 decades in a rate at 250 °C), and rev-vdW-DF2 by 0.30 eV (59%). A second check judged r²SCAN+rVV10's mean errors by pass marks that we fixed beforehand. Its measurements are mostly of small molecules, and its desorptions mostly of weakly bound ones, near 200 K. The 55 free-energy barriers to desorption from metals were 22% off, mostly too high, which passes, but is no better than guessing one value for all (rev-vdW-DF2 was 30% off, mostly too low, and misses). Without Au and Ag r²SCAN+rVV10's error is 32%, which would miss. The 31 on bare oxides and graphite were 18% off, which passes (rev-vdW-DF2 was 29% off, and misses). The 20 prefactors of desorption were 1.5 decades off, mostly too high, which only just passes, but is no better than guessing one value for all. The 16 free-energy barriers to a first reaction on metals were 26% off, mostly too low, which misses (rev-vdW-DF2 was 26% off, mostly too low, and misses). The 14 free-energy barriers to a layer's decomposition on metals were 51% off, mostly too high, which misses, and is no better than guessing one value for all (rev-vdW-DF2 was 50% off, and misses). The worst was four times too high, in a perfect layer that left its fragments no free site, and 3 more layers gave no value. The 10 chances that a precursor reacts at a collision were 4.2 decades off, too high in 8, which misses, and is no better than guessing one value for all (rev-vdW-DF2 was 4.0 decades off, too high in 8, and misses). About half of those references are our estimates from the dose that saturates a face, whereas the calculation is for its best site. The 12 chances that H₂ or CH₄ reacts at a collision with a metal were 1.6 decades off, too high in 12, which passes (rev-vdW-DF2 was 1.0 decades off, too high in 10, and passes). The 43 full layers' densities were 27% off, which misses. On metals the outcome was right for 42 of 43 molecules that react on heating, and 18 of 27 that leave whole, which misses. Another 5 of its slowest cases hadn't ended. No rate was checked for a precursor of Mo, Ru or Hf, on a native oxide, or for any precursor on a layer. These are calculated steps on ideal slabs, and no forecast of whether or where a film grows, even where the methods agree. A rule that we built on such steps called 22 of 50 published cases of selective deposition rightly (44%), where always saying “no selectivity” gets 25."], "members": [{"member": "BuSH [butanethiol]", "r²SCAN+rVV10": -0.36, "rev-vdW-DF2": -0.33, "optB88-vdW": -0.47, "HSE06-D3(BJ)": -0.39}, {"member": "SiMe₃(NMe₂) [(dimethylamino)trimethylsilane]", "r²SCAN+rVV10": -0.47, "rev-vdW-DF2": -0.44, "optB88-vdW": -0.63, "HSE06-D3(BJ)": -0.49}, {"member": "aniline", "r²SCAN+rVV10": -0.39, "rev-vdW-DF2": -0.35, "optB88-vdW": -0.5, "HSE06-D3(BJ)": -0.41}], "agreement": {"margin": 0.03, "all methods": {"on_each_member's_sign": {"agree": 3, "disagree": 0}, "on_each_pair's_order": {"agree": 2, "disagree": 0, "too_close_to_tell": 1}}, "rev-vdW-DF2 against r²SCAN+rVV10": {"on_each_member's_sign": {"agree": 3, "disagree": 0}, "on_each_pair's_order": {"agree": 2, "disagree": 0, "too_close_to_tell": 1}, "mean_difference": 0.0333, "mean_absolute_difference_as_percent_of_the_mean_size": 8.2, "mean_absolute_difference_in_changes_between_members_as_percent_of_their_mean_size": 9.1}, "optB88-vdW against r²SCAN+rVV10": {"on_each_member's_sign": {"agree": 3, "disagree": 0}, "on_each_pair's_order": {"agree": 2, "disagree": 0, "too_close_to_tell": 1}, "mean_difference": -0.127, "mean_absolute_difference_as_percent_of_the_mean_size": 31.1, "mean_absolute_difference_in_changes_between_members_as_percent_of_their_mean_size": 45.5}, "HSE06-D3(BJ) against r²SCAN+rVV10": {"on_each_member's_sign": {"agree": 3, "disagree": 0}, "on_each_pair's_order": {"agree": 2, "disagree": 0, "too_close_to_tell": 1}, "mean_difference": -0.0233, "mean_absolute_difference_as_percent_of_the_mean_size": 5.7, "mean_absolute_difference_in_changes_between_members_as_percent_of_their_mean_size": 9.1}}}, {"quantity": "the energy of the fastest reaction's top, from the reactants, in eV", "methods_and_checks": ["Plane-wave PAW DFT on slabs in the DFT code. Learned potentials proposed the structures, r²SCAN+rVV10 converged them, and any other method is a single point on those. Energies have no zero-point terms. The fastest of the searched reactions is taken for each member, by transition-state theory at 250 °C and 10 Pa, so its sort can change along the series. No rate can exceed the gas's collisions with a site. A star marks what is bound to the surface, and an amorphous face is one small patch, whose sites may not be typical. A product can fall back until its by-product leaves, or until a further step uses it up, which is assumed to take a second. An H atom that splits off an arriving molecule on a metal is assumed not to return. This method's transition states missed our check against measurements: r²SCAN+rVV10 put 18 of 19, mostly of small molecules on silicon and metals, lower against the gas than experiments do, and was off by 0.38 eV on average (76% of their mean size, or 3.7 decades in a rate at 250 °C), and rev-vdW-DF2 by 0.30 eV (59%). A second check judged r²SCAN+rVV10's mean errors by pass marks that we fixed beforehand. Its measurements are mostly of small molecules, and its desorptions mostly of weakly bound ones, near 200 K. The 55 free-energy barriers to desorption from metals were 22% off, mostly too high, which passes, but is no better than guessing one value for all (rev-vdW-DF2 was 30% off, mostly too low, and misses). Without Au and Ag r²SCAN+rVV10's error is 32%, which would miss. The 31 on bare oxides and graphite were 18% off, which passes (rev-vdW-DF2 was 29% off, and misses). The 20 prefactors of desorption were 1.5 decades off, mostly too high, which only just passes, but is no better than guessing one value for all. The 16 free-energy barriers to a first reaction on metals were 26% off, mostly too low, which misses (rev-vdW-DF2 was 26% off, mostly too low, and misses). The 14 free-energy barriers to a layer's decomposition on metals were 51% off, mostly too high, which misses, and is no better than guessing one value for all (rev-vdW-DF2 was 50% off, and misses). The worst was four times too high, in a perfect layer that left its fragments no free site, and 3 more layers gave no value. The 10 chances that a precursor reacts at a collision were 4.2 decades off, too high in 8, which misses, and is no better than guessing one value for all (rev-vdW-DF2 was 4.0 decades off, too high in 8, and misses). About half of those references are our estimates from the dose that saturates a face, whereas the calculation is for its best site. The 12 chances that H₂ or CH₄ reacts at a collision with a metal were 1.6 decades off, too high in 12, which passes (rev-vdW-DF2 was 1.0 decades off, too high in 10, and passes). The 43 full layers' densities were 27% off, which misses. On metals the outcome was right for 42 of 43 molecules that react on heating, and 18 of 27 that leave whole, which misses. Another 5 of its slowest cases hadn't ended. No rate was checked for a precursor of Mo, Ru or Hf, on a native oxide, or for any precursor on a layer. These are calculated steps on ideal slabs, and no forecast of whether or where a film grows, even where the methods agree. A rule that we built on such steps called 22 of 50 published cases of selective deposition rightly (44%), where always saying “no selectivity” gets 25."], "members": [{"member": "BuSH [butanethiol]", "note": "Cl* + BuSH → SBu* + HCl. One of its bonds parts where no saddle was located, so its saddle is that of another stage.", "r²SCAN+rVV10": 0.37, "rev-vdW-DF2": 0.29, "optB88-vdW": 0.19, "HSE06-D3(BJ)": 0.28}, {"member": "SiMe₃(NMe₂) [(dimethylamino)trimethylsilane]", "note": "Cl* + SiMe₃(NMe₂) → NMe₂* + SiMe₃Cl. A stretch of its way has no located saddle, and a higher one may lie there. ", "r²SCAN+rVV10": 1.4, "rev-vdW-DF2": 1.4, "optB88-vdW": 1.24, "HSE06-D3(BJ)": 1.36, "ωB97M-V": 1.07}, {"member": "aniline", "note": "Cl* + aniline → NHPh* + HCl. Its saddle is very loose, or another motion's.", "r²SCAN+rVV10": 0.46, "rev-vdW-DF2": 0.49, "optB88-vdW": 0.34, "HSE06-D3(BJ)": 0.43}], "agreement": {"margin": 0.03, "all methods": {"on_each_member's_sign": {"agree": 3, "disagree": 0}, "on_each_pair's_order": {"agree": 3, "disagree": 0}}, "rev-vdW-DF2 against r²SCAN+rVV10": {"on_each_member's_sign": {"agree": 3, "disagree": 0}, "on_each_pair's_order": {"agree": 3, "disagree": 0}, "mean_difference": -0.0167, "mean_absolute_difference_as_percent_of_the_mean_size": 4.9, "mean_absolute_difference_in_changes_between_members_as_percent_of_their_mean_size": 10.7}, "optB88-vdW against r²SCAN+rVV10": {"on_each_member's_sign": {"agree": 3, "disagree": 0}, "on_each_pair's_order": {"agree": 3, "disagree": 0}, "mean_difference": -0.153, "mean_absolute_difference_as_percent_of_the_mean_size": 20.6, "mean_absolute_difference_in_changes_between_members_as_percent_of_their_mean_size": 5.8}, "HSE06-D3(BJ) against r²SCAN+rVV10": {"on_each_member's_sign": {"agree": 3, "disagree": 0}, "on_each_pair's_order": {"agree": 3, "disagree": 0}, "mean_difference": -0.0533, "mean_absolute_difference_as_percent_of_the_mean_size": 7.2, "mean_absolute_difference_in_changes_between_members_as_percent_of_their_mean_size": 5.8}}}, {"quantity": "the fastest reaction's barrier from the bound molecule, in eV", "methods_and_checks": ["Plane-wave PAW DFT on slabs in the DFT code. Learned potentials proposed the structures, r²SCAN+rVV10 converged them, and any other method is a single point on those. Energies have no zero-point terms. The fastest of the searched reactions is taken for each member, by transition-state theory at 250 °C and 10 Pa, so its sort can change along the series. No rate can exceed the gas's collisions with a site. A star marks what is bound to the surface, and an amorphous face is one small patch, whose sites may not be typical. A product can fall back until its by-product leaves, or until a further step uses it up, which is assumed to take a second. An H atom that splits off an arriving molecule on a metal is assumed not to return. This method's transition states missed our check against measurements: r²SCAN+rVV10 put 18 of 19, mostly of small molecules on silicon and metals, lower against the gas than experiments do, and was off by 0.38 eV on average (76% of their mean size, or 3.7 decades in a rate at 250 °C), and rev-vdW-DF2 by 0.30 eV (59%). A second check judged r²SCAN+rVV10's mean errors by pass marks that we fixed beforehand. Its measurements are mostly of small molecules, and its desorptions mostly of weakly bound ones, near 200 K. The 55 free-energy barriers to desorption from metals were 22% off, mostly too high, which passes, but is no better than guessing one value for all (rev-vdW-DF2 was 30% off, mostly too low, and misses). Without Au and Ag r²SCAN+rVV10's error is 32%, which would miss. The 31 on bare oxides and graphite were 18% off, which passes (rev-vdW-DF2 was 29% off, and misses). The 20 prefactors of desorption were 1.5 decades off, mostly too high, which only just passes, but is no better than guessing one value for all. The 16 free-energy barriers to a first reaction on metals were 26% off, mostly too low, which misses (rev-vdW-DF2 was 26% off, mostly too low, and misses). The 14 free-energy barriers to a layer's decomposition on metals were 51% off, mostly too high, which misses, and is no better than guessing one value for all (rev-vdW-DF2 was 50% off, and misses). The worst was four times too high, in a perfect layer that left its fragments no free site, and 3 more layers gave no value. The 10 chances that a precursor reacts at a collision were 4.2 decades off, too high in 8, which misses, and is no better than guessing one value for all (rev-vdW-DF2 was 4.0 decades off, too high in 8, and misses). About half of those references are our estimates from the dose that saturates a face, whereas the calculation is for its best site. The 12 chances that H₂ or CH₄ reacts at a collision with a metal were 1.6 decades off, too high in 12, which passes (rev-vdW-DF2 was 1.0 decades off, too high in 10, and passes). The 43 full layers' densities were 27% off, which misses. On metals the outcome was right for 42 of 43 molecules that react on heating, and 18 of 27 that leave whole, which misses. Another 5 of its slowest cases hadn't ended. No rate was checked for a precursor of Mo, Ru or Hf, on a native oxide, or for any precursor on a layer. These are calculated steps on ideal slabs, and no forecast of whether or where a film grows, even where the methods agree. A rule that we built on such steps called 22 of 50 published cases of selective deposition rightly (44%), where always saying “no selectivity” gets 25."], "members": [{"member": "BuSH [butanethiol]", "note": "Cl* + BuSH → SBu* + HCl. One of its bonds parts where no saddle was located, so its saddle is that of another stage.", "r²SCAN+rVV10": 0.73, "rev-vdW-DF2": 0.62, "optB88-vdW": 0.67, "HSE06-D3(BJ)": 0.66}, {"member": "SiMe₃(NMe₂) [(dimethylamino)trimethylsilane]", "note": "Cl* + SiMe₃(NMe₂) → NMe₂* + SiMe₃Cl. A stretch of its way has no located saddle, and a higher one may lie there. ", "r²SCAN+rVV10": 1.86, "rev-vdW-DF2": 1.84, "optB88-vdW": 1.87, "HSE06-D3(BJ)": 1.85}, {"member": "aniline", "note": "Cl* + aniline → NHPh* + HCl. Its saddle is very loose, or another motion's.", "r²SCAN+rVV10": 0.85, "rev-vdW-DF2": 0.84, "optB88-vdW": 0.84, "HSE06-D3(BJ)": 0.85}], "agreement": {"margin": 0.03, "all methods": {"on_each_member's_sign": {"agree": 3, "disagree": 0}, "on_each_pair's_order": {"agree": 3, "disagree": 0}}, "rev-vdW-DF2 against r²SCAN+rVV10": {"on_each_member's_sign": {"agree": 3, "disagree": 0}, "on_each_pair's_order": {"agree": 3, "disagree": 0}, "mean_difference": -0.0467, "mean_absolute_difference_as_percent_of_the_mean_size": 4.1, "mean_absolute_difference_in_changes_between_members_as_percent_of_their_mean_size": 8.8}, "optB88-vdW against r²SCAN+rVV10": {"on_each_member's_sign": {"agree": 3, "disagree": 0}, "on_each_pair's_order": {"agree": 3, "disagree": 0}, "mean_difference": -0.02, "mean_absolute_difference_as_percent_of_the_mean_size": 2.3, "mean_absolute_difference_in_changes_between_members_as_percent_of_their_mean_size": 6.2}, "HSE06-D3(BJ) against r²SCAN+rVV10": {"on_each_member's_sign": {"agree": 3, "disagree": 0}, "on_each_pair's_order": {"agree": 3, "disagree": 0}, "mean_difference": -0.0267, "mean_absolute_difference_as_percent_of_the_mean_size": 2.3, "mean_absolute_difference_in_changes_between_members_as_percent_of_their_mean_size": 6.2}}}, {"quantity": "the fastest reaction's effective free-energy barrier G at 250 °C and 10 Pa, in eV, such that its rate for a site is (kT/h) exp(−G/kT)", "methods_and_checks": ["Plane-wave PAW DFT on slabs in the DFT code. Learned potentials proposed the structures, r²SCAN+rVV10 converged them, and any other method is a single point on those. Energies have no zero-point terms. The fastest of the searched reactions is taken for each member, by transition-state theory at 250 °C and 10 Pa, so its sort can change along the series. No rate can exceed the gas's collisions with a site. A star marks what is bound to the surface, and an amorphous face is one small patch, whose sites may not be typical. A product can fall back until its by-product leaves, or until a further step uses it up, which is assumed to take a second. An H atom that splits off an arriving molecule on a metal is assumed not to return. This method's transition states missed our check against measurements: r²SCAN+rVV10 put 18 of 19, mostly of small molecules on silicon and metals, lower against the gas than experiments do, and was off by 0.38 eV on average (76% of their mean size, or 3.7 decades in a rate at 250 °C), and rev-vdW-DF2 by 0.30 eV (59%). A second check judged r²SCAN+rVV10's mean errors by pass marks that we fixed beforehand. Its measurements are mostly of small molecules, and its desorptions mostly of weakly bound ones, near 200 K. The 55 free-energy barriers to desorption from metals were 22% off, mostly too high, which passes, but is no better than guessing one value for all (rev-vdW-DF2 was 30% off, mostly too low, and misses). Without Au and Ag r²SCAN+rVV10's error is 32%, which would miss. The 31 on bare oxides and graphite were 18% off, which passes (rev-vdW-DF2 was 29% off, and misses). The 20 prefactors of desorption were 1.5 decades off, mostly too high, which only just passes, but is no better than guessing one value for all. The 16 free-energy barriers to a first reaction on metals were 26% off, mostly too low, which misses (rev-vdW-DF2 was 26% off, mostly too low, and misses). The 14 free-energy barriers to a layer's decomposition on metals were 51% off, mostly too high, which misses, and is no better than guessing one value for all (rev-vdW-DF2 was 50% off, and misses). The worst was four times too high, in a perfect layer that left its fragments no free site, and 3 more layers gave no value. The 10 chances that a precursor reacts at a collision were 4.2 decades off, too high in 8, which misses, and is no better than guessing one value for all (rev-vdW-DF2 was 4.0 decades off, too high in 8, and misses). About half of those references are our estimates from the dose that saturates a face, whereas the calculation is for its best site. The 12 chances that H₂ or CH₄ reacts at a collision with a metal were 1.6 decades off, too high in 12, which passes (rev-vdW-DF2 was 1.0 decades off, too high in 10, and passes). The 43 full layers' densities were 27% off, which misses. On metals the outcome was right for 42 of 43 molecules that react on heating, and 18 of 27 that leave whole, which misses. Another 5 of its slowest cases hadn't ended. No rate was checked for a precursor of Mo, Ru or Hf, on a native oxide, or for any precursor on a layer. These are calculated steps on ideal slabs, and no forecast of whether or where a film grows, even where the methods agree. A rule that we built on such steps called 22 of 50 published cases of selective deposition rightly (44%), where always saying “no selectivity” gets 25."], "members": [{"member": "BuSH [butanethiol]", "note": "Cl* + BuSH → SBu* + HCl. One of its bonds parts where no saddle was located, so its saddle is that of another stage. In r²SCAN+rVV10 that rate is 10^-6.0 s⁻¹.", "r²SCAN+rVV10": 1.97, "rev-vdW-DF2": 1.89, "optB88-vdW": 1.79, "HSE06-D3(BJ)": 1.88}, {"member": "SiMe₃(NMe₂) [(dimethylamino)trimethylsilane]", "note": "Cl* + SiMe₃(NMe₂) → NMe₂* + SiMe₃Cl. A stretch of its way has no located saddle, and a higher one may lie there. In r²SCAN+rVV10 that rate is 10^-18.7 s⁻¹.", "r²SCAN+rVV10": 3.29, "rev-vdW-DF2": 3.29, "optB88-vdW": 3.14, "HSE06-D3(BJ)": 3.25}, {"member": "aniline", "note": "Cl* + aniline → NHPh* + HCl. Its saddle is very loose, or another motion's. In r²SCAN+rVV10 that rate is 10^-5.5 s⁻¹.", "r²SCAN+rVV10": 1.93, "rev-vdW-DF2": 1.95, "optB88-vdW": 1.81, "HSE06-D3(BJ)": 1.9}], "agreement": {"margin": 0.05, "all methods": {"on_each_member's_sign": {"agree": 3, "disagree": 0}, "on_each_pair's_order": {"agree": 2, "disagree": 0, "too_close_to_tell": 1}}, "rev-vdW-DF2 against r²SCAN+rVV10": {"on_each_member's_sign": {"agree": 3, "disagree": 0}, "on_each_pair's_order": {"agree": 2, "disagree": 0, "too_close_to_tell": 1}, "mean_difference": -0.02, "mean_absolute_difference_as_percent_of_the_mean_size": 1.4, "mean_absolute_difference_in_changes_between_members_as_percent_of_their_mean_size": 7.4}, "optB88-vdW against r²SCAN+rVV10": {"on_each_member's_sign": {"agree": 3, "disagree": 0}, "on_each_pair's_order": {"agree": 2, "disagree": 0, "too_close_to_tell": 1}, "mean_difference": -0.15, "mean_absolute_difference_as_percent_of_the_mean_size": 6.3, "mean_absolute_difference_in_changes_between_members_as_percent_of_their_mean_size": 4.4}, "HSE06-D3(BJ) against r²SCAN+rVV10": {"on_each_member's_sign": {"agree": 3, "disagree": 0}, "on_each_pair's_order": {"agree": 2, "disagree": 0, "too_close_to_tell": 1}, "mean_difference": -0.0533, "mean_absolute_difference_as_percent_of_the_mean_size": 2.2, "mean_absolute_difference_in_changes_between_members_as_percent_of_their_mean_size": 4.4}}}]}